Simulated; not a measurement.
{"fragment": "SiH3SiH2SiH2", "formula": "Si3H7", "covered_by": "iPr-dad*, 1 in the cell, or 0.7 a nm²", "abbreviations": {"iPr-dad": "1,4-diisopropyl-1,4-diazabutadiene, C8H16N2"}, "face": "CoSi₂(111)", "about": "Part of a network of reactions for the thermal atomic layer deposition of CoSi2 on itself. The slab was cut from the crystal at rev-vdW-DF2's lattice (a = 5.349 Å), and is 10.7 Å thick, with its lowest 50% of atoms held and Si outermost. In rev-vdW-DF2 it had the lowest surface energy of 18 endings of 9 low-index faces that aren't polar, each in its smallest cell, at chemical potentials midway between those of the film's equilibria with its two neighbouring solids. In rev-vdW-DF2's tests of this slab with Cl, CO and an adatom, a finer k-mesh than the energies' moved an energy of adsorption by up to 0.02 eV (1.6%), a wider cell (where the site was the same) by 0.01 eV (1.2%), and more held layers by 0.09 eV (7.5%), where the percentages are of those energies' mean size.", "method": "Plane-wave PAW DFT in our DFT code. rev-vdW-DF2 made the structures and vibrations, from starts that learned potentials proposed, and r²SCAN+rVV10, optB88-vdW and RPBE are single points on those structures. optB88-vdW is close kin to rev-vdW-DF2, so their agreement shows little. RPBE has no dispersion, so it binds large fragments too weakly, to the slab and to each other. A star marks what is adsorbed. Energies are electronic, with no zero-point energy unless they say so. PET-MAD ran with D3 dispersion. The slab is Co48Si96, with its lowest 72 atoms held, in a cell of 1.49 nm² by 30 Å, with a dipole correction. Its k-mesh is 2×2 shifted for structures and 3×3 shifted for energies, which are extrapolated from a Gaussian smearing of 0.2 eV. Each energy had a search for lower electronic states. rev-vdW-DF2's also tested for a magnet, and the other methods have spin only where it found one. In a bond or a structure the slab's atoms are marked (s) and the layer's (l), and z is from the slab's highest atom under the layer alone. Atoms count as bonded within 1.22 times the sum of their covalent radii plus 0.1 Å, and hollows of different stacking aren't told apart. Wavenumbers are with the slab held still, so by the reduced mass the stretch of a bond to one of its atoms is too low, by up to about half where that atom is much the lighter. The layer is held still too, so the stretch of a heavy atom's bond to one of its light atoms can be several times too low. The layer's copies are spectators, and whatever the equation names is added to them. Every structure has that same count, which stay whole on the slab but are arranged anew, and its energy is taken against the layer alone, as its own search arranged it, which needn't be the lowest way. What is added can squeeze the spectators into the rest of a small cell, which can cost more than on a wide face at this coverage. Only a metal atom that is added, bare or in a complex, may bond to spectators, and not if one of its ligands is their like. Any other bond to one counts as another species, and so as another step. Whether such a layer would form, or last at a process's temperature, isn't tested here.", "the_layer_alone_in_rev-vdW-DF2": {"copies_by_their_bonds": {"N to 1 Co and 1 Si (×2)": 1}}, "known_errors": ["Against 9 binding energies of H, O and small molecules on Ru, Rh and Ir, derived from measurements, the mean absolute error was 0.33 eV (29% of the mean size) in rev-vdW-DF2, 0.49 (43%) in r²SCAN+rVV10, 0.33 (29%) in optB88-vdW and 0.29 (25%) in RPBE. In rev-vdW-DF2, all of them were too strong. RPBE's error is mostly that of NH₃ and two alkanes, which it binds too weakly or not at all. In rev-vdW-DF2, 7 differences between them of over 0.2 eV (0.61 on average) were 25% off, and 100% had the right sign. So rev-vdW-DF2 missed our pass mark (0.2 eV and 25%, with differences under 50% off and 85% right in sign). Trends between faces are barely tested. No measured case had a halogen, a precursor or a large ligand, or was on Mo or a compound.", "That check is of clean faces. Among spectators only two values were checked, water's binding among O on Ru and CO's barrier to burning among O on Rh (with 0.44 of a layer, against the measured 0.5), and the mean absolute error was 0.18 eV (20% of the mean size) in rev-vdW-DF2, 0.33 (37%) in r²SCAN+rVV10, 0.18 (21%) in optB88-vdW and 0.27 (30%) in RPBE. These are too few for a pass.", "A lower arrangement may exist. A fragment that is no step's reactant has seldom had such a start.", "Of 161 random states and tops on covered faces, a search twice as long from another seed found one lower by over 0.1 eV for 29 (18%), by 1.12 eV at most, and only a higher one for 25. It found one for 1 of the 2 that had none.", "In 14 random cases with no spin in the narrower cells, VASP's r²SCAN+rVV10 gave the saddles' heights over their two ends within 0.008 eV of this program's on average (1.0% of their mean size), and 0.04 eV at worst."], "search": "The learned potential PET-MAD relaxed 68 starts, and then 32 changes to the lowest. Some were set aside, as it broke up (1 start). Another learned potential relaxed the lowest again. DFT relaxed 4 of the proposed structures.", "reaction": "3 SiH4(g) → SiH3SiH2SiH2* + 2.5 H2(g)", "its_energy_eV": {"covered": {"rev-vdW-DF2": -1.18, "r²SCAN+rVV10": -1.29, "optB88-vdW": -1.15, "RPBE": -0.12, "range": "1.17 eV, 125% of their mean size (0.14 eV without RPBE)", "signs": "agree"}}, "in_rev-vdW-DF2": {"bonded": "Si to 1 Co and 2 Si", "bonds_to_the_slab_Å": {"Si1–Co(s)": [2.36], "Si1–Si(s)": [2.82, 2.91]}, "own_bonds_Å": {"Si1–H2": 1.52, "Si1–H3": 1.51, "Si1–Si4": 2.38, "Si4–H5": 1.5, "Si4–H6": 1.5, "Si4–Si7": 2.35, "Si7–H8": 1.5, "Si7–H9": 1.5, "Si7–H10": 1.5}, "bader_charge_e": -0.07, "bader_charges_e": {"Si1": 1.33, "Si4": 1.24, "Si7": 1.88}, "work_function_eV": {"the_layer_alone": 4.18, "with_it": 4.42}, "wavenumbers_cm-1": "43 58 64 82 110 129 186 232 316 371 407 434 474 487 620 638 674 710 842 874 884 916 922 2003 2026 2088 2098 2126 2137 2142", "to_the_nearest_spectators_Å": ["Si7–H(l) 3.39"], "structure_Å": "Si1 0.00 0.00 1.77; H2 1.41 0.10 2.33; H3 -0.69 1.23 2.33; Si4 -0.89 -1.76 3.10; H5 -1.80 -2.70 2.37; H6 -1.70 -1.15 4.21; Si7 0.85 -3.00 4.06; H8 1.67 -2.13 4.96; H9 1.76 -3.55 3.01; H10 0.34 -4.15 4.88; Co(s) -0.03 -0.10 -0.58; Si(s) -2.25 -0.11 -0.06; Si(s) 1.11 1.84 -0.06; H(l) 3.42 -1.37 2.58"}, "notes": ["So that value says nothing of the layer's effect, and isn't given."], "doubts": ["Some of these results are doubtful; see the notes after them."], "notes_on_the_results": {"doubts": ["In rev-vdW-DF2 1 of 4 starts of SiH3SiH2SiH2* didn't stay as they were. The lowest of those became SiH3SiH2* + SiH2*, 0.07 eV below the given state, which may be short-lived."]}, "run_times": ["a search for a fragment's layers with the learned potential PET-MAD (274 atoms): 5,647 s on 16 vCPUs (AMD EPYC).", "anneals by molecular dynamics, and relaxations with a learned potential, and not DFT (170 atoms): 119 s on one shared H100.", "relaxations with a learned potential, and not DFT, 2 runs (170 to 180 atoms): 2 s each on one shared H100.", "rev-vdW-DF2 relaxation of a slab in our DFT code, 9 runs (170 to 180 atoms): 155 to 687 s each on 16 vCPUs (AMD EPYC, Intel Xeon).", "rev-vdW-DF2 single point on a slab in our DFT code, with a search for lower electronic states, 4 runs (170 to 180 atoms): 105 to 1,217 s each on 16 vCPUs (AMD EPYC, Intel Xeon).", "a search for a fragment's poses with the learned potential PET-MAD (154 atoms): 644 s on 16 vCPUs (AMD EPYC).", "a search for a fragment's poses among spectators with the learned potential PET-MAD (180 atoms): 690 s on 16 vCPUs (AMD EPYC).", "r²SCAN+rVV10 single point on a slab in our DFT code, with a search for lower electronic states, 2 runs (170 to 180 atoms): 313 to 371 s each on 16 vCPUs (AMD EPYC).", "optB88-vdW single point on a slab in our DFT code, with a search for lower electronic states, 2 runs (170 to 180 atoms): 111 to 367 s each on 16 vCPUs (AMD EPYC, Intel Xeon).", "RPBE single point on a slab in our DFT code, with a search for lower electronic states, 2 runs (170 to 180 atoms): 82 to 94 s each on 16 vCPUs (AMD EPYC).", "rev-vdW-DF2 force constants of an adsorbate by finite differences in our DFT code, 2 runs (180 atoms): 1,511 to 1,939 s each on 16 vCPUs (Intel Xeon)."]}